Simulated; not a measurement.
{"formula": "La2ZnGa10", "space_group": "I4/mmm", "property": "electric field gradients and quadrupole couplings", "method": {"name": "r²SCAN", "program": "dft", "known_error": "In our tests on 74 crystals, 83 quadrupole couplings of various elements lay typically 10% from the measured ones, and within 25% four times in five, though small ones can be far off."}, "notes": ["The gradients are for atoms at rest. Vzz is the tensor's principal value of largest size. A coupling is the size of eQVzz/h, for the isotope's tabulated quadrupole moment Q (Stone, IAEA, INDC(NDS)-0833, 2021). A site's number counts its element's sites in the structure's order."], "caution": "Some of these results are doubtful; see the notes after them.", "structure": {"cell": {"a": 4.527, "c": 25.134}, "sites": [["La", "4e", 0, 0, 0.1469], ["Zn", "2a", 0, 0, 0], ["Ga", "4d", 0, 0.5, 0.25], ["Ga", "4e", 0, 0, 0.3011], ["Ga", "4e", 0, 0, 0.3986], ["Ga", "8g", 0, 0.5, 0.0515]], "relaxed_in": "r²SCAN", "starting_structure": "a guess, made by putting other elements into another crystal's structure, and relaxing or resizing it with learned potentials"}, "values": {"sites": {"La": {"Vzz_1e21_V_per_m2": 0.62, "asymmetry": 0.0, "isotope": "139La", "quadrupole_coupling_size_MHz": 3.11, "highest_NQR_line_MHz": 0.667}, "Zn": {"Vzz_1e21_V_per_m2": -0.4, "asymmetry": 0.0, "isotope": "67Zn", "quadrupole_coupling_size_MHz": 1.18, "highest_NQR_line_MHz": 0.353}, "Ga1": {"Vzz_1e21_V_per_m2": -6.09, "asymmetry": 0.0, "Vzz_axis": "along c", "isotope": "69Ga", "quadrupole_coupling_size_MHz": 25.2, "highest_NQR_line_MHz": 12.6}, "Ga2": {"Vzz_1e21_V_per_m2": -1.52, "asymmetry": 0.0, "Vzz_axis": "along c (towards a neighbouring Ga)", "isotope": "69Ga", "quadrupole_coupling_size_MHz": 6.27, "highest_NQR_line_MHz": 3.13}, "Ga3": {"Vzz_1e21_V_per_m2": -1.7, "asymmetry": 0.0, "Vzz_axis": "along c (towards a neighbouring Ga)", "isotope": "69Ga", "quadrupole_coupling_size_MHz": 7.01, "highest_NQR_line_MHz": 3.5}, "Ga4": {"Vzz_1e21_V_per_m2": -5.71, "asymmetry": 0.32, "Vzz_axis": "along c (towards a neighbouring Ga)", "isotope": "69Ga", "quadrupole_coupling_size_MHz": 23.6, "highest_NQR_line_MHz": 12.0}}}, "ground_state": {"method": "r²SCAN", "program": "dft", "energy_above_hull_meV_per_atom": 8, "magnetic_order": "none"}, "notes_on_the_results": {"notes": ["At Ga2, a coarser mesh of k-points changes the gradient by 6%.", "By Löwdin's projections, Ga1's p orbital along the axis of Vzz holds 0.78 electrons, and the two across it 0.63 each on average; Ga3's p orbital along the axis of Vzz holds 0.76 electrons, and the two across it 0.75 each on average; Ga4's p orbital along the axis of Vzz holds 0.79 electrons, and the two across it 0.70 each on average. These counts move charge from anions to cations, so they compare only between sites with like neighbours, and to about 0.03 electron. In our tests an imbalance of under 0.2 electron followed the gradient poorly.", "At La and Zn, a coarser mesh of k-points may change the gradient by up to a quarter, or by 0.04 × 10²¹ V/m² where it is small."]}, "run_times": {"this_property": ["r²SCAN single point with electric field gradients (13 atoms, 800 k-points): 15 s on 16 vCPUs (AMD EPYC).", "r²SCAN single point with electric field gradients (13 atoms, 400 k-points): 31 s on 4 vCPUs (AMD EPYC).", "r²SCAN single point (13 atoms, 400 k-points): 46 s on 4 vCPUs (AMD EPYC).", "Together these used 9.1 vCPU-minutes."]}}